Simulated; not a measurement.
{"formula": "RbNaAu2Se2", "space_group": "Amm2", "property": "Bader charges", "method": {"name": "r²SCAN+rVV10, with Bader's analysis of the density", "program": "our DFT code", "known_error": "In our tests on over 100 crystals, our DFT code's and VASP's mean charges of an element differed by 0.01 e in the median, and by about 0.3 e at most, in perchlorates, where our DFT code's match a calculation with all the electrons."}, "notes": ["A Bader charge is not an oxidation state: in a salt it's usually smaller, and in an alloy it also counts how the atoms share the space.", "Our own script averages the atoms' charges, and gives any maximum of the density on a bond between two like atoms of a non-metal or metalloid to those atoms.", "The values leave out spin–orbit coupling.", "The remaining notes are on the crystal's structure and ground state.", "The gap in r²SCAN+rVV10 is typically 20 to 30% too narrow, by our tests.", "With spin–orbit coupling a gap in r²SCAN+rVV10 is usually too narrow, so it needn't be nearer the real one than the gap without."], "structure": {"cell": {"a": 6.272, "b": 6.328, "c": 8.655}, "sites": [["Rb", "2a", 0, 0, 0], ["Na", "2b", 0.5, 0, 0.32], ["Au", "4c", 0.2417, 0, 0.6163], ["Se", "2a", 0, 0, 0.3923], ["Se", "2b", 0.5, 0, 0.8252]], "relaxed_in": "r²SCAN+rVV10", "starting_structure": "a calculated one from the Open Quantum Materials Database"}, "values": {"mean_charges_e": {"Rb": 0.8, "Na": 0.87, "Au": -0.17, "Se": -0.66}, "mean_basin_volumes_Å3": {"Rb": 26.5, "Na": 11.4, "Au": 31.4, "Se": 35.4}}, "ground_state": {"method": "r²SCAN+rVV10", "program": "our DFT code", "energy_above_hull_meV_per_atom": 50, "magnetic_order": "none"}, "run_times": {"this_property": ["Our DFT code, r²SCAN+rVV10 single point with Bader charges (6 atoms, 216 k-points): 34 s on 4 vCPUs (Intel Xeon)."]}}